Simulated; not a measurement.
{"formula": "GaSe2", "space_group": "P1", "property": "Seebeck coefficient against doping and temperature", "of": {"carriers": "holes"}, "method": {"name": "Boltzmann equation at a constant relaxation time, on HSE06's bands with spin–orbit coupling, as our own script fitted them to its levels and r²SCAN's", "program": "The DFT code and BoltzTraP2 26.3.1", "known_error": "In our only tests with gaps over 1 eV in r²SCAN, on three oxides and TiCoSb, whose gaps reach 2.2 eV, it fell short of all 14 measured coefficients, typically by a third."}, "notes": ["BoltzTraP2 interpolated the bands from 685 k-points that symmetry leaves distinct, and misses further points near the edges by about 1 meV.", "Each mass is that of one parabolic band with as many holes and the same conductivity or Seebeck coefficient.", "The values without an axis are for grains of all orientations side by side. In so low a symmetry the axes are the conductivity's principal ones, which are found anew at each doping and temperature.", "While one sign of carrier conducts, the coefficient depends on how the relaxation time changes with energy, and not on its length. The second set of values has scattering in proportion to the density of states, which in doped crystals missed measurements by more, nearly always falling short, and sometimes had the wrong sign.", "The highest power factor is sought among the dopings of 10¹⁷ to 10²¹ per cm³ that give the coefficient the carriers' own sign, and leave the Fermi level within 0.5 eV of the gap.", "Doping only moves the Fermi level in the static crystal's bands, which is crude at 10²¹ per cm³. Phonon drag and polarons are left out, and whether the crystal can be so doped or so heated isn't calculated."], "caution": "Some of these results are doubtful; see the notes after them.", "structure": {"cell": {"a": 3.849, "b": 6.041, "c": 6.901, "alpha": 69.54, "beta": 87.06, "gamma": 81.91}, "sites": [["Ga", "1a", 0, 0, 0], ["Ga", "1a", 0.324, 0.582, 0.739], ["Se", "1a", 0.1234, 0.9949, 0.6667], ["Se", "1a", 0.4014, 0.4863, 0.4292], ["Se", "1a", 0.4973, 0.8919, 0.2387], ["Se", "1a", 0.8427, 0.4184, 0.9709]], "relaxed_in": "r²SCAN+rVV10", "starting_structure": "a calculated one from the Alexandria database"}, "values": {"net_doping_per_cm3": [1e+18, 1e+19, 1e+20, 1e+21], "seebeck_coefficient_microvolt_per_K": {"300 K": [585, 387, 196, 59], "600 K": [670, 472, 277, 104], "900 K": [717, 520, 323, 138]}, "seebeck_coefficient_with_scattering_by_density_of_states_microvolt_per_K": {"300 K": [537, 340, 155, 33], "600 K": [622, 424, 230, 77], "900 K": [673, 477, 281, 111]}, "seebeck_coefficient_by_axis_microvolt_per_K": {"best conducting": {"300 K": [586, 388, 197, 64], "600 K": [675, 477, 282, 112], "900 K": [726, 528, 331, 147]}, "second": {"300 K": [576, 379, 190, 55], "600 K": [662, 464, 269, 91], "900 K": [704, 506, 309, 119]}, "third": {"300 K": [601, 403, 206, 28], "600 K": [654, 456, 255, 55], "900 K": [678, 481, 282, 83]}}, "conductivity_over_relaxation_time_1e18_per_ohm_m_s": {"300 K": [0.022, 0.22, 2.2, 19], "600 K": [0.021, 0.21, 2.0, 18], "900 K": [0.019, 0.19, 1.9, 17]}, "conductivity_over_relaxation_time_by_axis_1e18_per_ohm_m_s": {"best conducting": {"300 K": [0.044, 0.44, 4.4, 40], "600 K": [0.042, 0.42, 4.2, 39], "900 K": [0.04, 0.4, 4.0, 38]}, "second": {"300 K": [0.016, 0.16, 1.6, 14], "600 K": [0.014, 0.14, 1.4, 12], "900 K": [0.013, 0.13, 1.3, 11]}, "third": {"300 K": [0.0054, 0.054, 0.56, 4.0], "600 K": [0.0052, 0.052, 0.51, 3.4], "900 K": [0.0042, 0.042, 0.41, 2.8]}}, "undoped_seebeck_coefficient_microvolt_per_K": {"900 K": -634}, "undoped_seebeck_coefficient_with_scattering_by_density_of_states_microvolt_per_K": {"900 K": -816}, "undoped_seebeck_coefficient_by_axis_microvolt_per_K": {"best conducting": {"900 K": -854}, "second": {"900 K": -25}, "third": {"900 K": -693}}, "undoped_conductivity_over_relaxation_time_1e18_per_ohm_m_s": {"900 K": 0.0007}, "undoped_conductivity_over_relaxation_time_by_axis_1e18_per_ohm_m_s": {"best conducting": {"900 K": 0.0013}, "second": {"900 K": 0.00051}, "third": {"900 K": 0.00027}}, "undoped_carriers_of_each_sign_per_cm3": {"900 K": 7300000000000000.0}, "fermi_level_below_the_valence_band_top_eV": {"300 K": [-0.11, -0.05, 0.02, 0.17], "600 K": [-0.28, -0.16, -0.03, 0.15], "900 K": [-0.46, -0.29, -0.1, 0.13]}, "conductivity_mass_in_electron_masses": {"300 K": [1.3, 1.3, 1.3, 1.5], "600 K": [1.4, 1.4, 1.4, 1.5], "900 K": [1.5, 1.5, 1.5, 1.6]}, "seebeck_mass_in_electron_masses": {"300 K": [2.0, 2.0, 2.0, 2.0], "600 K": [2.0, 2.0, 2.0, 1.9], "900 K": [1.9, 1.9, 1.9, 1.8]}, "highest_power_factor_over_relaxation_time_1e10_W_per_m_K2_s": {"300 K": 9.1, "600 K": 22, "900 K": 34}, "doping_at_that_power_factor_per_cm3": {"300 K": 2e+20, "600 K": 5e+20, "900 K": 7e+20}, "seebeck_coefficient_at_that_power_factor_microvolt_per_K": {"300 K": 139, "600 K": 153, "900 K": 163}, "gap_of_these_bands_eV": 1.57}, "ground_state": {"method": "r²SCAN+rVV10", "program": "dft", "energy_above_hull_meV_per_atom": 82, "magnetic_order": "none"}, "notes_on_the_results": {"notes": ["The bands are r²SCAN's, corrected by a fit to HSE06's own levels at 54 k-points. Near the edges the fit misses a point that is left out of it by about 6 meV, on average.", "The bands have a gap of 1.57 eV, against a gap of 1.05 eV in r²SCAN with spin–orbit coupling.", "Within 0.3 eV of their top, the valence bands have maxima at the zone-boundary point k = (0, 0.5, 0) (one valley). Here k is in the reciprocal axes of the conventional cell. Valleys with a barrier of under 15 meV between them count as one.", "The undoped values hang on the gap, and the coefficient above all on the assumption that electrons and holes have the same relaxation time. At 900 K they hold only for a perfect crystal, since a real one's defects can outnumber so few carriers. At 900 K the coefficient can be tens of μV/K off, since the sums count no state over 18 kT from the Fermi level. At 300 and 600 K the gap is too wide for the sums to give them.", "The remaining notes are on the crystal's structure and ground state.", "At its size, the gap in r²SCAN+rVV10 is typically 20 to 40% too narrow, by our tests, and can be under half the real one."]}, "run_times": {"this_property": ["r²SCAN single point, 2 runs (6 atoms): 13 s (72 k-points) and 30 s (280 k-points) on 4 vCPUs (AMD EPYC).", "r²SCAN single point with band energies, 3 runs (6 atoms, 72 k-points): from 17 s (bands at 75 k-points) to 27 s (bands at 216 k-points) on 4 vCPUs (AMD EPYC), summing to 66 s.", "r²SCAN+SOC single point with band energies, 8 runs (6 atoms, 72 k-points): from 10 s (bands at 38 k-points) to 79 s (bands at 154 k-points) on 16 vCPUs, summing to 4.1 min.", "Gaussian-process model of a hybrid's correction to the bands, 3 runs: 2 to 3 s each on 4 vCPUs (AMD EPYC), summing to 7 s.", "HSE06+SOC single point with band energies, 2 runs (6 atoms, 30 k-points, light settings): 2.0 min (bands at 21 k-points) and 2.2 min (bands at 17 k-points) on 16 vCPUs (Intel Xeon).", "BoltzTraP2, band interpolation and Boltzmann transport (6 atoms, 10 bands, 685 irreducible k-points): 17 s on 4 vCPUs (AMD EPYC).", "BoltzTraP2, band interpolation and search for valleys (6 atoms, 10 bands, 685 irreducible k-points): 14 s on 4 vCPUs (AMD EPYC).", "Together these used 2.4 vCPU-hours."]}}